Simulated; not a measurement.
{"formula": "LaIr2SnGe", "space_group": "P4/nmm", "property": "relaxed structure and formation energy", "method": {"name": "r²SCAN", "program": "our DFT code", "known_error": "On alloys and other crystals with few anions or none in our tests, it missed measured formation enthalpies by 0.05 eV per atom and volumes by 1.5% on average. Its competing phases and elements may have used any of our builds. Put on one zero, their energies agreed within 0.13 meV per atom in nine of ten, but about one magnetic run in fifty ended in another state."}, "notes": ["A learned potential took the relaxation's first steps, and DFT finished it. No distortion of lower symmetry was looked for, except any that an order of spins or orbitals brings, so the crystal may be unstable against one.", "The values with spin–orbit coupling rest on a further run, with no atom moved. All the others leave it out. In our tests on six compounds, our DFT code and VASP differed by 0.01 eV per atom on average in the coupling's effect on the formation energy.", "The hull is built from a list of measured and predicted phases of these elements, in the same method. Most of those were relaxed by a learned potential and then loosely by DFT, which in a few left the potential's cell as it was.", "In our tests the cohesive energies of 22 transition metals missed by 0.4 eV per atom on average, and a compound carries its elements' errors in proportion.", "The states at the Fermi level are averaged over about 0.1 eV.", "A label such as Ir1 counts that element's sites, in the structure's order.", "The formation energy is relative to double hcp La, fcc Ir, grey Sn and diamond Ge.", "r²SCAN puts grey tin, the reference for Sn, about 0.1 eV per atom too far below white tin, the metal (against the real difference in Mehl et al., arXiv:2010.07168). So a metal's formation energy can be about 0.1 eV too high for each Sn atom, as our fit to measured intermetallics also finds, with a wide scatter. That changes its energy above the hull only where elemental Sn is a competing phase."], "structure": {"origin_choice": 2, "cell": {"a": 4.429, "c": 10.426}, "sites": [["La", "2c", 0.25, 0.25, 0.266], ["Ir", "2a", 0.75, 0.25, 0], ["Ir", "2c", 0.25, 0.25, 0.6111], ["Sn", "2c", 0.25, 0.25, 0.863], ["Ge", "2b", 0.75, 0.25, 0.5]], "relaxed_in": "r²SCAN", "before_relaxation": {"source": "a calculated one from the Open Quantum Materials Database", "space_group": "P4/nmm", "origin_choice": 2, "cell": {"a": 4.447, "c": 10.513}, "sites": [["La", "2c", 0.25, 0.25, 0.2654], ["Ir", "2a", 0.75, 0.25, 0], ["Ir", "2c", 0.25, 0.25, 0.6121], ["Sn", "2c", 0.25, 0.25, 0.8623], ["Ge", "2b", 0.75, 0.25, 0.5]]}}, "values": {"formation_energy_eV_per_atom": -0.743, "energy_above_hull_meV_per_atom": 51, "cohesive_energy_eV_per_atom": 5.81, "band_gap_eV": 0.0, "states_at_fermi_level_per_eV_per_atom": 0.59, "unenhanced_sommerfeld_coefficient_mJ_per_K2_per_mol_of_atoms": 1.4, "density_g_per_cm3": 11.61, "volume_Å3_per_atom": 20.45, "magnetic_order": "none", "formation_energy_with_spin_orbit_eV_per_atom": -0.73, "band_gap_with_spin_orbit_eV": 0.0, "states_at_fermi_level_with_spin_orbit_per_eV_per_atom": 0.61, "dimensions_of_bonding": 3, "is_polar": false, "nearest_neighbours_Å": {"Ir–Ge": 2.5, "Ir–Sn": 2.63, "La–Ge": 3.29}, "neighbours": {"La": "4 Ge at 3.29 Å, 9 Ir (4 at 3.38, 4 at 3.55 and 1 at 3.60 Å) and 4 Sn at 3.41 Å", "Ir1": "4 Sn at 2.64 Å, 4 Ir at 3.13 Å and 4 La at 3.55 Å", "Ir2": "4 Ge at 2.50 Å, 1 Sn at 2.63 Å and 4 La at 3.38 Å", "Sn": "5 Ir (1 at 2.63 and 4 at 2.64 Å) and 4 La at 3.41 Å", "Ge": "4 Ir at 2.50 Å, 4 Ge at 3.13 Å and 4 La at 3.29 Å"}, "lowest_mixture_of_other_formulas": [{"formula": "LaIr2Ge", "space_group": "I4_1/amd", "share_of_atoms": 0.4, "formation_energy_eV_per_atom": -0.871, "structure_is_by_analogy": true}, {"formula": "LaIr2Sn4", "space_group": "Pnma", "share_of_atoms": 0.35, "formation_energy_eV_per_atom": -0.604, "structure_is_by_analogy": true}, {"formula": "LaIr2Ge2", "space_group": "P4/nmm", "share_of_atoms": 0.25, "formation_energy_eV_per_atom": -0.869, "structure_is_from": "the Materials Project"}], "energy_above_that_mixture_meV_per_atom": 34}, "notes_on_the_results": {"notes": ["The crystal lies 51 meV per atom above another structure of this formula, one from our own calculations in space group P4/nmm too but with its atoms arranged differently. That structure has a formation energy of −0.794 eV per atom and 20.1 Å³ per atom, and is listed with 10 atoms in its primitive cell. On its own mesh of k-points, that structure's gap is zero in r²SCAN.", "No lower state came from starting with parallel or opposed spins."]}, "run_times": {"relaxation_and_ground_state": ["The learned potential PET-MAD, first guess at the structure, which DFT may not use (10 atoms): 13 s on 4 vCPUs (Intel Xeon).", "Our DFT code, r²SCAN single point, 10 runs (10 atoms): from 11 s (192 k-points, light settings) to 41 s (192 k-points, spin-polarised, light settings) on 4 vCPUs (AMD EPYC), summing to 3.0 min.", "Our DFT code, r²SCAN single point, 3 runs (20 atoms, spin-polarised, light settings): from 9 s (98 k-points) to 22 s (128 k-points) on 16 vCPUs (AMD EPYC), summing to 47 s.", "Our DFT code, r²SCAN relaxation (10 atoms, 196 k-points, 6 steps): 15 s on 16 vCPUs (AMD EPYC).", "Our DFT code, r²SCAN single point with band energies (10 atoms, 256 k-points, bands at 121 k-points): 12 s on 16 vCPUs (AMD EPYC).", "Our DFT code, r²SCAN single point with density of states (10 atoms, 147 k-points, 1,176-point k-mesh for the density of states): 10 s on 16 vCPUs (AMD EPYC).", "Our DFT code, r²SCAN+SOC single point with density of states (10 atoms, 147 k-points, 1,176-point k-mesh for the density of states): 33 s on 16 vCPUs (AMD EPYC).", "Together these used 44 vCPU-minutes."]}}